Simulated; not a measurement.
{"formula": "Sr4N2IF", "space_group": "R-3m", "property": "band gap", "method": {"name": "HSE06, without phonons or spin–orbit coupling, but for the values that name the coupling", "program": "dft", "known_error": "In our tests on 150 semiconductors to which it gave 1 to 4 eV, HSE06 missed the measured gap by 0.3 eV on average, and was up to about 1 eV too narrow in ionic ones."}, "notes": ["The change that spin–orbit coupling makes to the gap is from HSE06 made self-consistent with it.", "Coordinates of k are in the reciprocal axes of the conventional cell."], "values": {"band_gap_eV": 2.56, "gap_type": "indirect", "valence_top_at": "zone-boundary point k = (0, 0.5, 1)", "conduction_bottom_at": "Γ", "least_direct_gap_eV": 2.69, "least_direct_gap_at": "Γ", "band_gap_with_spin_orbit_eV": 2.54, "least_direct_gap_with_spin_orbit_eV": 2.62}, "structure": {"cell": {"a": 3.903, "c": 41.43}, "sites": [["Sr", "6c", 0, 0, 0.1272], ["Sr", "6c", 0, 0, 0.396], ["N", "6c", 0, 0, 0.2384], ["I", "3a", 0, 0, 0], ["F", "3b", 0, 0, 0.5]], "relaxed_in": "r²SCAN", "starting_structure": "a calculated one, made by putting other elements into a structure from the Materials Project or the Crystallography Open Database and relaxing it with the learned potential PET-OMat"}, "ground_state": {"method": "r²SCAN", "program": "dft", "energy_above_hull_meV_per_atom": 17, "band_gap_eV": 1.99, "band_gap_with_spin_orbit_eV": 1.97, "magnetic_order": "none"}, "run_times": {"this_property": ["HSE06 single point with band energies, 2 runs (8 atoms): 9 s (25 k-points, bands at 1 k-point) and 15 s (64 k-points, bands at 2 k-points) on 16 vCPUs (Intel Xeon).", "HSE06+SOC single point with band energies (8 atoms, 25 k-points, bands at 1 k-point): 54 s on 16 vCPUs (Intel Xeon).", "Together these used 21 vCPU-minutes."]}}